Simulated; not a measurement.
{"formula": "Pb2TiVO6", "space_group": "I4mm", "property": "refractive index and optical absorption", "method": {"name": "r²SCAN+U by independent particles, moved to HSE06's gap, without excitons, local fields, phonons or spin–orbit coupling", "program": "dft", "known_error": "We have no test on magnets, and in our tests on 54 other crystals with direct gaps over 1.2 eV, it missed the refractive index measured below the gap by 3% on average."}, "notes": ["In a magnet one shift for all transitions is crude, and those within an ion's own shell, which colour many such crystals, are missing. If p, d or f levels of Pb form a band edge, spin–orbit coupling mixes them, which can brighten a weak or forbidden transition, though not one that parity forbids.", "The onsets share the error of HSE06's gap. In our tests on seven magnetic oxides of Ti or V, HSE06's gap was 0.9 to 2.2 eV wider than the measured one.", "The remaining notes are on the crystal's structure and ground state.", "r²SCAN+U can choose the wrong magnetic order, or give one to a crystal that really has none.", "A U can give moments to a compound with one d electron that really has none, as it does the metal SrVO₃, and VO₂, whose ions really pair."], "caution": "Some of these results are doubtful; see the notes after them.", "values": {"refractive_index_at_long_wavelengths": 2.26, "electronic_permittivity": 5.09, "refractive_index_at_589_nm": 2.33, "refractive_index_at_589_nm_by_polarisation": {"across c": 2.3, "along c": 2.38}, "birefringence_at_long_wavelengths": 0.082, "birefringence_at_589_nm": 0.082, "abbe_number": 25, "onset_of_direct_absorption_at_1_per_μm_eV": 3.42, "onset_above_band_gap_eV": 0.08, "onset_of_direct_absorption_at_10_per_μm_eV": 4.16, "direct_absorption_at_589_nm_per_μm": 0, "efficiency_of_an_ideal_solar_cell_0.5_μm_thick_by_direct_absorption_percent": 1.1}, "structure": {"cell": {"a": 5.393, "c": 9.279}, "sites": [["Pb", "4b", 0, 0.5, 0], ["Ti", "2a", 0, 0, 0.2208], ["V", "2a", 0, 0, 0.7206], ["O", "2a", 0, 0, 0.4069], ["O", "2a", 0, 0, 0.8993], ["O", "8c", 0.2489, 0.2489, 0.6627]], "relaxed_in": "r²SCAN+U (U = 1.4 eV on Ti and 1 eV on V)", "starting_structure": "a calculated one from the Alexandria database"}, "ground_state": {"method": "r²SCAN+U", "program": "dft", "energy_above_hull_meV_per_atom": 8, "magnetic_order": "antiferromagnetic"}, "notes_on_the_results": {"notes": ["Every transition is moved up by 1.52 eV, which makes the least direct gap 3.36 eV, as in HSE06. That is also its band gap, to within 0.02 eV.", "The transition across r²SCAN+U's least direct gap is weak: its Kane energy 2|p|²/m is 0.02 eV, as a mean over polarisations (0.02 across c and 0.00 along c). The first transition at that point whose mean Kane energy is 1 eV or more lies 2.89 eV higher.", "The polarisations' onsets lie close together: their spread, from where one reaches 1 per μm to where all do, is 0.05 eV.", "Up to 10 eV, the mean ε₂, smoothed by 0.1 eV, has peaks of 0.27 at 3.5 eV, 1.3 at 4.3 eV and 9.9 at 8.5 eV.", "The order of its spins splits polarisations that the given structure makes alike, so the spread of the onsets is unsure, and the birefringence may owe something to that order."]}, "run_times": {"this_property": ["HSE06 single point with band energies (20 atoms, 32 k-points, bands at 1 k-point, spin-polarised): 44 s on 16 vCPUs (AMD EPYC).", "r²SCAN+U single point with independent-particle optics (20 atoms, 144 k-points, 36-point k-mesh for the optics, 168 bands, k·p interpolation between the k-points, spin-polarised): 62 s on 16 vCPUs (AMD EPYC).", "r²SCAN+U single point with independent-particle optics (20 atoms, 144 k-points, 1 k-point for the optics, 49 empty bands, spin-polarised): 48 s on 16 vCPUs (AMD EPYC).", "Together these used 41 vCPU-minutes."]}}